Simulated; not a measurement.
{"formula": "Ti5Rh3", "space_group": "P4/mmm", "property": "orbital make-up of the electronic states", "method": {"name": "r²SCAN, with Löwdin's projections of the states", "program": "our DFT code", "known_error": "In our tests on 61 crystals, our DFT code and VASP agreed within 0.05 eV on a centre and 1 point on a share nine times in ten, but another choice of orbitals often changes a share by 10 to 60% of itself, and typically moves a centre by 0.1 eV, or by 0.3 for an early metal's d and 0.7 for a metal's p."}, "notes": ["Our DFT code projects the states on free atoms' orbitals, made orthogonal by Löwdin's method, and our own script averages over energy, so counts and shares are approximate.", "A shell's centre is the mean energy of the middle 80% of its filled states, over all its element's atoms, and its marks are the means around their 10% and 90% points. Its count includes its share of the bonds, so a formally empty shell has one too.", "Energies are from the Fermi level, and states are counted down to −12 eV, or −17 for Ti 3d. A shell may have gaps between its marks, so its centre is a mean and needn't be a level. Weight in a distant band can pull a mark far out, and the centre too.", "Densities of states are of both spins, and are converged to about 5%, except beside narrow peaks and in dips. Those at the Fermi level are averaged over about 0.1 eV, so beside a steep edge they take in its tail.", "The rest of the states lies in shells that aren't named, such as most elements' outer s, or in no orbital, as between the atoms. Most metals' empty p shells aren't projected on, so their neighbours' counts and shares take in part of that weight."], "values": {"filled_shells": {"Ti 3d": {"electrons_per_atom": 2.8, "centre_eV": -1.99, "lower_mark_eV": -4.4, "upper_mark_eV": -0.5}, "Rh 4d": {"electrons_per_atom": 8.3, "centre_eV": -3.59, "lower_mark_eV": -4.8, "upper_mark_eV": -2.1}}, "states_at_the_fermi_level_per_eV_per_atom": 0.68, "mean_states_per_eV_per_atom_in_ranges_from_the_fermi_level": {"−1.5 to 0 eV": 0.81, "−0.3 to 0 eV": 0.57, "0 to 0.3 eV": 0.87, "0 to 1.5 eV": 1.47}, "shares_at_the_fermi_level_percent": {"Ti 3d": 57, "Rh 4d": 30, "the rest": 13}, "states_at_the_fermi_level_per_eV_per_atom_of_its_element": {"Ti 3d": 0.62, "Rh 4d": 0.54}}, "structure": {"cell": {"a": 3.072, "c": 12.821}, "sites": [["Ti", "1a", 0, 0, 0], ["Ti", "2g", 0, 0, 0.2438], ["Ti", "2h", 0.5, 0.5, 0.377], ["Rh", "1b", 0, 0, 0.5], ["Rh", "2h", 0.5, 0.5, 0.1177]], "relaxed_in": "r²SCAN", "starting_structure": "a calculated one from the Alexandria database"}, "ground_state": {"method": "r²SCAN", "program": "our DFT code", "energy_above_hull_meV_per_atom": 11, "magnetic_order": "none"}, "notes_on_the_results": {"notes": ["Within 1.5 eV of the Fermi level the density of states, per eV and atom and averaged over about 0.1 eV, is highest (2.31) at +1.15 eV. Within 1.5 eV of the Fermi level it is lowest (0.47) at −0.35 eV."]}, "run_times": {"this_property": ["Our DFT code, r²SCAN single point with density of states (8 atoms, 432 k-points, 2,205-point k-mesh for the density of states): 42 s on 4 vCPUs (AMD EPYC)."]}}